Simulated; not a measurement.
{"material": "A free film of tetragonal (P4₂/nmc) HfO2 with (112) faces, 8 layers of cations thick, at its crystal's own lattice, with 3 × (O replaced by NH) on each face of the cell", "series": ["A free film of tetragonal (P4₂/nmc) HfO2 with (112) faces, 8 layers of cations thick, at its crystal's own lattice, with both faces ended alike. What changes is the ending.", "A free film of HfO2 with faces that come from the fluorite cube's {110}, 8 layers of cations thick, at its crystal's own lattice, with 3 × (O replaced by NH) on each face of the cell. What changes is the phase and its face.", "A free film of tetragonal (P4₂/nmc) HfO2 with (112) faces, 8 layers of cations thick, at its crystal's own lattice, with n × (O replaced by NH) on each face of the cell. What changes is the number n.", "A free film of a compound in the phase tetragonal (P4₂/nmc) with (112) faces, 8 layers of cations thick, at its crystal's own lattice, with 3 × (O replaced by NH) on each face of the cell. What changes is the compound."], "method": "Plane-wave PAW DFT in VASP 6.6.1, with static nuclei and a 600 eV cutoff, on a neutral periodic film of Hf16O26N6H6 with 14 Å of vacuum and a dipole correction. It was cut from the crystal's r²SCAN+rVV10 structure (indexed on a cell of 3.565, 3.565 and 5.157 Å at 90.0°, 90.0° and 90.0°), with a face of 5.042 × 7.212 Å at 90.0°. Energies are on a 2×1 k-mesh that is shifted off Γ. Levels are on a 2×2 one with Γ, which can miss a band's edge, and so are HSE06's energies, as differences from r²SCAN+rVV10's. One-shot HSE06 is HSE06's energy and levels on r²SCAN+rVV10's orbitals, without self-consistency. There is no vibrational energy, substrate or electrode. The learned potential PET-MAD, with an electrostatic term of ours, relaxed 947 arrangements of a face on 1 cut of the crystal, with the inside held, and then 80 whole films. It also relaxed 1 start made from the forms that like films take at another thickness or strain, in a smaller cell or in a like compound. With steps from PET-MAD, r²SCAN+rVV10 relaxed 4 structures, and this is the lowest that keeps the phase. The others ended -0.08, +0.15 and +1.37 eV from it. One that only DFT keeps may have little or no barrier against leaving its phase. No larger cell was searched, and no other phase unless this film or a like one fell into it. Every atom was free, with no symmetry. The other functionals' values are single points on that structure and on its crystal's. By our own marks, a film keeps its phase if at most a twentieth of its middle layers' bonds break, as few are new, and as vectors they lie within 0.3 Å of the crystal's on average, and keep 40% of the differences between their lengths. A bond that moves by over 1.2 Å counts as broken.", "known_errors": ["We have no measured energy for this sort of ending.", "The crystals' ionisation energies in HSE06, one-shot or self-consistent, against 9 from photoemission on oxides and GaN: 7% off on average (our mark is 10%), and 3 are too large in size; the changes between them are 71% off (mark 50%), and 24 of 27 go the right way. This missed our marks.", "A search with twice the effort, from another seed, found a lower form, by over 0.02 J/m², in 3 of 34 films with an ending or moved ions that keep their phase. The largest gain was 0.09 J/m², or 8% of their mean surface energy.", "The records give the forms so found, but a film with no such start may have missed as much.", "With hydrogen on the faces, the levels depend on which of several nearly tied arrangements is lowest. In 33 of our first 94 watered films with several forms, those within 0.1 eV of each other differed by over 0.5 eV in the vacuum's step, and by up to 1.9 eV, or 30% of an ionisation energy.", "In PBEsol, Quantum ESPRESSO's energies for each area differ from VASP's by 1.1% on average, in 82 of our bare films.", "On average over the 348 of our bare HfO2 films that had both, one-shot HSE06 differs from self-consistent HSE06 by 0.3% in the energy for each area, +0.05 eV (+0.6%) in the ionisation energy and +0.13 eV (+2.5%) in the gap.", "Another code, our DFT code, with its own PAW files, puts the polar, antipolar and tetragonal crystals' r²SCAN+rVV10 energies over the monoclinic's within 2.1 meV per cation of VASP's, and within 3.5%."], "doubts": ["Some of these results are doubtful; see the notes after them."], "thickness_at_the_crystal's_density_nm": 1.44, "r²SCAN+rVV10_phase": "Of the 96 bonds that its middle has as cut, it has broken 2, and it has made 0 new. As vectors they lie 0.23 Å from the crystal's, and have 95% of the differences between their lengths. The coordination there is 6.6. So it keeps its phase. It is only metastable, as another film that was found lies 0.08 eV a cell (5 meV per cation) lower in r²SCAN+rVV10, at the same lattice. Of the 96 bonds that that one's middle has as cut, it has broken 11, and it has made 0 new. As vectors they lie 0.45 Å from the crystal's, and have 142% of the differences between their lengths. The coordination there is 6.1. So it has left its phase, as it was cut. Of the compound's crystals that we calculated, each turned and strained to fit, the nearest to its middle is tetragonal (P4₂/nmc), with the atoms a root-mean-square 0.33 Å off, and the next is non-polar orthorhombic (Pbcn), at 0.36 Å. That is no close fit.", "energies": {"about": "The film's energy over that of its crystal and the gases, for the area of its two faces, so it's their mean. The cell takes up 6 NH3 and gives off 6 H2O, as free molecules at 0 K.", "surface_energy_J_per_m2": {"r²SCAN+rVV10": 3.137, "r²SCAN": 2.913, "PBEsol": 2.645, "LDA": 2.91, "one-shot HSE06": 2.651, "HSE06": 2.645, "spread_as_percent_of_the_main_value": 16}, "the_compound's_usual_phase": "monoclinic (P2₁/c)", "the_film's_energy_over_that_phase's_crystal_and_the_gases_meV_per_cation": {"r²SCAN+rVV10": 1017.9, "r²SCAN": 973.9, "PBEsol": 885.2, "LDA": 940.1, "one-shot HSE06": 907.5, "HSE06": 905.1}, "its_own_crystal's_part_of_that_meV_per_cation": {"r²SCAN+rVV10": 127.8, "r²SCAN": 147.5, "PBEsol": 134.8, "LDA": 114.6, "one-shot HSE06": 155.5, "HSE06": 154.7}, "coverage": "8.25 × (O replaced by NH) per nm²", "energy_of_the_change_from_the_bare_film_eV": {"for": "each (O replaced by NH)", "r²SCAN+rVV10": 0.794, "r²SCAN": 0.816, "PBEsol": 0.712, "LDA": 0.754, "one-shot HSE06": 0.725, "HSE06": 0.725, "methods_agree_on_the_sign": "yes"}}, "r²SCAN+rVV10_stress": {"about": "The film's stress beyond its crystal's, as the mean of its two faces. It's positive where a face would shrink, and x is along the cell's first axis.", "surface_stress_N_per_m": {"xx": -3.67, "yy": 8.58, "xy": -0.02}}, "levels_eV": {"the_top's_vacuum_over_the_bottom's": {"r²SCAN+rVV10": 0.0, "r²SCAN": 0.0, "PBEsol": 0.0, "LDA": 0.0, "HSE06": 0.0}, "about_the_edges": "Against the vacuum beside each face. The film's own edges are its last filled and first empty levels, wherever in the film they lie. The crystal's edges are those of the bulk, placed by the mean potential at the middle layers' cations, so they leave out surface states and confinement.", "the_film's_own_edges": {"r²SCAN+rVV10": {"top": {"ionisation_energy": 4.62, "electron_affinity": 1.0}, "bottom": {"ionisation_energy": 4.62, "electron_affinity": 1.0}, "gap": 3.61}, "one-shot HSE06": {"top": {"ionisation_energy": 5.21, "electron_affinity": 0.89}, "bottom": {"ionisation_energy": 5.21, "electron_affinity": 0.89}, "gap": 4.32}, "HSE06": {"top": {"ionisation_energy": 5.13, "electron_affinity": 0.92}, "bottom": {"ionisation_energy": 5.13, "electron_affinity": 0.92}, "gap": 4.21}}, "the_crystal's_edges": {"r²SCAN+rVV10": {"top": {"ionisation_energy": 5.51, "electron_affinity": 0.34}, "bottom": {"ionisation_energy": 5.51, "electron_affinity": 0.34}, "gap": 5.17}, "one-shot HSE06": {"top": {"ionisation_energy": 6.22, "electron_affinity": -0.12}, "bottom": {"ionisation_energy": 6.22, "electron_affinity": -0.13}, "gap": 6.35}, "HSE06": {"top": {"ionisation_energy": 6.12, "electron_affinity": -0.13}, "bottom": {"ionisation_energy": 6.12, "electron_affinity": -0.13}, "gap": 6.25}}, "change_in_the_crystal's_ionisation_energy_from_the_bare_film_as_the_faces'_mean": {"r²SCAN+rVV10": -0.75, "one-shot HSE06": -0.75, "HSE06": -0.79, "methods_agree_on_the_sign": "yes"}}, "r²SCAN+rVV10_structure": {"about": "Coordinations are Hoppe's effective ones, with their weighted bond lengths. An anion's charge is Bader's, with its hydrogens'. A face's anions are those down to 1.2 Å under its outer layer of cations.", "space_group_within_0.05_A": "P2_1", "its_cut_leaves_two_like_faces": true, "the_crystal": {"coordination": 6.8, "bond_A": 2.143, "bader_charge_e": 2.67, "anions": ["8 O on 4 cations at 2.21 Å, -1.34 e"]}, "layers_of_cations_from_the_top": {"coordination": [5.5, 6.2, 6.7, 6.5, 6.5, 6.7, 6.2, 5.5], "bond_A": [2.133, 2.13, 2.151, 2.134, 2.135, 2.152, 2.13, 2.133], "bader_charge_e": [2.53, 2.59, 2.65, 2.67, 2.67, 2.65, 2.59, 2.53]}, "spacings_between_them_A": [1.543, 1.894, 1.826, 1.778, 1.826, 1.893, 1.544], "their_changes_from_the_crystal's_percent": [-14.4, 5.1, 1.3, -1.3, 1.3, 5.0, -14.4], "each_face's_anions_and_any_foreign_ones_inside": {"top": ["1 NH on 3 cations at 2.26 Å, -1.23 e", "1 NH2 on 2 cations at 2.38 Å, -0.67 e", "2 O on 3 cations at 2.12 Å, -1.33 e"], "bottom": ["1 NH on 3 cations at 2.26 Å, -1.23 e", "1 NH2 on 2 cations at 2.38 Å, -0.67 e", "2 O on 3 cations at 2.12 Å, -1.33 e"], "inside": ["2 N on 4 cations at 2.15 Å, -1.69 e"]}, "cell_A": [[5.042, 0.0, 0.0], [0.0, 7.212, 0.0], [0.0, 0.0, 30.6]], "fractional_positions": {"H": "0.9422 0.0837 0.7712; 0.6682 0.0780 0.7431; 0.4574 0.5880 0.7420; 0.9582 0.7912 0.2580; 0.1692 0.3010 0.2569; 0.4431 0.2957 0.2288", "N": "0.8700 0.0805 0.7400; 0.3065 0.5881 0.7200; 0.7807 0.2977 0.6517; 0.2816 0.0815 0.3483; 0.8073 0.7910 0.2800; 0.3710 0.2987 0.2600", "O": "0.8308 0.5771 0.7068; 0.3023 0.0733 0.7006; 0.7601 0.8637 0.6593; 0.2825 0.3649 0.6465; 0.2584 0.7856 0.6432; 0.7185 0.6059 0.5965; 0.2220 0.0851 0.5957; 0.7317 0.0438 0.5838; 0.1986 0.5585 0.5750; 0.7571 0.3408 0.5370; 0.2604 0.8487 0.5335; 0.7649 0.7914 0.5244; 0.2666 0.2895 0.5242; 0.7668 0.0897 0.4757; 0.2654 0.5877 0.4755; 0.7611 0.5307 0.4664; 0.2573 0.0383 0.4630; 0.6989 0.8209 0.4249; 0.2328 0.3350 0.4162; 0.7230 0.2943 0.4043; 0.2187 0.7732 0.4035; 0.7597 0.5936 0.3568; 0.7834 0.0146 0.3535; 0.2615 0.5155 0.3408; 0.8034 0.3061 0.2994; 0.3316 0.8021 0.2932", "Hf": "0.0662 0.8267 0.7015; 0.0523 0.3317 0.7006; 0.5590 0.5759 0.6583; 0.5080 0.0828 0.6429; 0.9961 0.3238 0.5914; 0.0085 0.8171 0.5860; 0.5043 0.5681 0.5311; 0.5145 0.0665 0.5269; 0.0147 0.3126 0.4730; 0.0045 0.8110 0.4688; 0.5089 0.5622 0.4139; 0.4967 0.0557 0.4086; 0.0091 0.2965 0.3571; 0.0597 0.8035 0.3417; 0.5533 0.0473 0.2993; 0.5672 0.5525 0.2985"}}, "notes_on_the_results": {"doubts": ["The bare film that its change counts from is only metastable, 0.30 J/m² over one that has left the phase, in r²SCAN+rVV10.", "No barrier towards the lower film was calculated, so this one may only rest on a shoulder on the way there."]}, "run_times": ["a crystal's r²SCAN+rVV10 relaxation in VASP, with steps from PET-MAD, 6 runs (12 atoms): 264 to 519 s each on 8 vCPUs (AMD EPYC).", "a search of the faces with the learned potential PET-MAD, 5 runs (48 to 54 atoms): 199 to 522 s each on 16 vCPUs (AMD EPYC, Intel Xeon).", "a film's r²SCAN+rVV10 relaxation in VASP, with steps from PET-MAD, 15 runs (48 to 54 atoms): 359 to 2,192 s each on 16 vCPUs (AMD EPYC, Intel Xeon).", "relaxations with the learned potential PET-MAD, 5 runs (48 to 54 atoms): 41 to 169 s each on 8 vCPUs (AMD EPYC, Intel Xeon).", "a film's single points in VASP, in r²SCAN+rVV10, r²SCAN, PBEsol and the LDA, with Bader's charges by critic2, 2 runs (48 to 54 atoms): 530 to 779 s each on 16 vCPUs (AMD EPYC, Intel Xeon).", "a film's one-shot HSE06 single point in VASP, after one in r²SCAN+rVV10, 2 runs (48 to 54 atoms): 549 to 748 s each on 16 vCPUs (AMD EPYC, Intel Xeon).", "a film's HSE06 single point in VASP, after one in r²SCAN+rVV10, 2 runs (48 to 54 atoms): 4,043 to 4,460 s each on 32 vCPUs (AMD EPYC, Intel Xeon).", "a crystal's single points in VASP, in r²SCAN+rVV10, r²SCAN, PBEsol and the LDA, with Bader's charges by critic2, 2 runs (12 atoms): 172 to 288 s each on 8 vCPUs (AMD EPYC, Intel Xeon).", "a crystal's one-shot HSE06 single point in VASP, after one in r²SCAN+rVV10, 3 runs (12 atoms): 135 to 157 s each on 8 vCPUs (AMD EPYC).", "a crystal's HSE06 single point in VASP, after one in r²SCAN+rVV10, 3 runs (12 atoms): 583 to 984 s each on 32 vCPUs (AMD EPYC).", "a crystal's r²SCAN+rVV10 relaxation in VASP, with steps from PET-MAD, 3 runs (12 to 24 atoms): 415 to 482 s each on 16 vCPUs (AMD EPYC).", "a crystal's single points in VASP, in r²SCAN+rVV10, r²SCAN, PBEsol and the LDA, with Bader's charges by critic2 (12 atoms): 176 s on 16 vCPUs (AMD EPYC).", "a molecule's r²SCAN+rVV10 relaxation in VASP, and its single points in the other functionals, 2 runs (3 to 4 atoms): 344 to 457 s each on 16 vCPUs (AMD EPYC, Intel Xeon)."]}